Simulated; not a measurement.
{"formula": "U3Rh3Sb4", "space_group": "I-43d", "property": "orbital make-up of the electronic states", "method": {"name": "r²SCAN, with Löwdin's projections of the states", "program": "our DFT code", "known_error": "In our tests on 61 crystals, our DFT code and VASP agreed within 0.05 eV on a centre and 1 point on a share nine times in ten, but another choice of orbitals often changes a share by 10 to 60% of itself, and typically moves a centre by 0.1 eV, or by 0.3 for an early metal's d and 0.7 for a metal's p."}, "notes": ["Our DFT code projects the states on free atoms' orbitals, made orthogonal by Löwdin's method, and our own script averages over energy, so counts and shares are approximate.", "A shell's centre is the mean energy of the middle 80% of its filled states, over all its element's atoms, and its marks are the means around their 10% and 90% points. Its count includes its share of the bonds, so a formally empty shell has one too.", "Energies are from the Fermi level, and states are counted down to −12 eV, or −17 for U 6d, Sb 5s and Sb 5p. A shell may have gaps between its marks, so its centre is a mean and needn't be a level. Weight in a distant band can pull a mark far out, and the centre too.", "In reality the 5f states of U are much changed by spin–orbit coupling and by correlation, which are left out, so their figures are only a rough guide.", "Densities of states are of both spins, and are converged to about 5%, except beside narrow peaks and in dips. Those at the Fermi level are averaged over about 0.1 eV, so beside a steep edge they take in its tail.", "The rest of the states lies in shells that aren't named, such as most elements' outer s, or in no orbital, as between the atoms. Most metals' empty p shells aren't projected on, so their neighbours' counts and shares take in part of that weight.", "The d shell of U is wide enough to take in part of the neighbours' states, so its weight in the filled states and at the Fermi level can be too high.", "These states are calculated without spin–orbit coupling, which would split Sb 5p.", "The remaining notes are on the crystal's structure and ground state.", "A partly filled 5f shell has several states in r²SCAN, and a calculation can end in one that is up to 0.1 eV per atom above the lowest, with another gap and another ranking of the magnetic orders. In our tests, r²SCAN's volumes for metals with moments on uranium ran from 4% too small to 7% too large.", "DFT can miss strong correlation in the 5f bands of uranium, so the real states at the Fermi level may be quite different.", "r²SCAN can give a metal moments that are too large, or that the real one lacks, and can choose the wrong order."], "caution": "The crystal's structure or ground state is in some doubt; see the notes after the results.", "structure": {"cell": {"a": 9.674}, "sites": [["U", "12a", 0.375, 0, 0.25], ["Rh", "12b", 0.875, 0, 0.25], ["Sb", "16c", 0.0817, 0.0817, 0.0817]], "relaxed_in": "r²SCAN", "starting_structure": "a calculated one from the Materials Project"}, "values": {"filled_shells": {"U 6d": {"electrons_per_atom": 2.7, "centre_eV": null, "lower_mark_eV": null, "upper_mark_eV": -0.4}, "U 5f": {"electrons_per_atom": 2.9, "centre_eV": -0.74, "lower_mark_eV": -2.5, "upper_mark_eV": -0.1}, "Rh 4d": {"electrons_per_atom": 8.3, "centre_eV": -2.71, "lower_mark_eV": -4.4, "upper_mark_eV": -1.0}, "Sb 5s": {"electrons_per_atom": 1.5, "centre_eV": -9.63, "lower_mark_eV": -10.4, "upper_mark_eV": -5.4}, "Sb 5p": {"electrons_per_atom": 3.2, "centre_eV": -3.05, "lower_mark_eV": -5.0, "upper_mark_eV": -0.6}}, "states_at_the_fermi_level_per_eV_per_atom": 1.02, "mean_states_per_eV_per_atom_in_ranges_from_the_fermi_level": {"−1.5 to 0 eV": 1.2, "−0.3 to 0 eV": 1.27, "0 to 0.3 eV": 0.89, "0 to 1.5 eV": 1.1}, "shares_at_the_fermi_level_percent": {"U 5f": 48, "U 6d": 16, "Sb 5p": 16, "Rh 4d": 15, "Sb 5s": 1, "the rest": 4}, "states_at_the_fermi_level_per_eV_per_atom_of_its_element": {"U 6d": 0.56, "U 5f": 1.64, "Rh 4d": 0.5, "Sb 5s": 0.022, "Sb 5p": 0.4}}, "ground_state": {"method": "r²SCAN", "program": "our DFT code", "energy_above_hull_meV_per_atom": 0, "magnetic_order": "antiferromagnetic", "kind_of_order_is_decided_in_this_method": false}, "notes_on_the_results": {"notes": ["Part of U 6d lies far down, among the s bands, which pull its lower mark down to −8.0 eV, and can pull its centre too, which comes out at −2.77 eV, so neither is given as a value.", "Within 1.5 eV of the Fermi level the density of states, per eV and atom and averaged over about 0.1 eV, is highest (2.03) at +1.10 eV. Within 1.5 eV of the Fermi level it is lowest (0.19) at +0.75 eV.", "The remaining notes are on the crystal's structure and ground state.", "The ground state's moments on uranium are the spins alone, without the orbital moments that spin–orbit coupling brings. The real moments on uranium, and their order, may be quite different, and in many such metals they vanish.", "The magnetic order is undecided, since the lowest states are too close to rank with confidence.", "In its magnetic order, a distortion strains the crystal by up to 0.3% and shifts atoms by up to 0.02 Å, which is averaged out in the structure that is given."]}, "run_times": {"this_property": ["Our DFT code, r²SCAN single point with density of states (20 atoms, 5×5×5 k-mesh, 10×10×10 k-mesh for the density of states, spin-polarised): 22 min on 16 vCPUs (AMD EPYC)."]}}